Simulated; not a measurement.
{"formula": "BaCu2Si2O7", "space_group": "Pnma", "property": "core-level shift in X-ray photoemission", "of": {"line": "Cu 2p", "reference": "copper, in space group 225"}, "method": {"name": "r²SCAN without spin–orbit coupling, with a core electron lifted to the lowest empty level on one atom in a supercell of 96 atoms, and the valence electrons relaxed (ΔSCF). Our own script subtracts the reference crystal's result", "program": "VASP 6.6.1, with our DFT code and pydefect 0.10.1 for a charged supercell's images", "known_error": "Our only tests on magnets were ten lines of Fe, Co, Ni, NiO, Co₃Sn₂S₂, CuBi₂O₄ and VN (to which r²SCAN gives moments), of which divalent Cu's lay 1.9 eV below the measured one with the electron lifted as here, and the others from 0.7 below to 0.4 above, while in ionic oxides without moments most lines were about 1 eV too high."}, "notes": ["Counted from the valence band's top, as the known error's measurements of such crystals are too, a shift tells as much of that top as of the atom's charge. Counted from the Fermi level, as most spectra are, the line would lie higher by up to that top's real distance from the conduction band. The top is r²SCAN's, whose error differs between kinds of state, so a small shift between two crystals with unlike tops may be the functional's.", "A positive shift is a higher binding energy than the reference's. The initial-state part is from the level's depth in the ground state, and the screening part is positive where the hole is screened less well than in the reference. Satellites, vibrations and surfaces are left out.", "The reference was calculated at its measured structure.", "The remaining notes are on the crystal's structure and ground state.", "r²SCAN can choose the wrong magnetic order, or give one to a crystal that really has none."], "caution": "Some of these results are doubtful; see the notes after them.", "structure": {"cell": {"a": 6.854, "b": 13.147, "c": 6.939}, "sites": [["Ba", "4c", 0.0108, 0.25, 0.0393], ["Cu", "8d", 0.2241, 0.5037, 0.7882], ["Si", "8d", 0.0002, 0.634, 0.4774], ["O", "4c", 0.4044, 0.25, 0.9894], ["O", "8d", 0.0729, 0.1162, 0.7412], ["O", "8d", 0.1695, 0.1332, 0.3596], ["O", "8d", 0.1818, 0.5575, 0.5294]], "relaxed_in": "r²SCAN", "starting_structure": "a measured one from the Crystallography Open Database"}, "values": {"binding_energy_from_the_valence_band_top_eV": 931.15, "binding_energy_shift_eV": -1.55, "initial_state_part_eV": -0.65, "screening_part_eV": -0.9, "counted_from": "the valence band's top", "reference_counted_from": "the Fermi level"}, "ground_state": {"method": "r²SCAN", "program": "our DFT code", "energy_above_hull_meV_per_atom": 6, "magnetic_order": "antiferromagnetic"}, "notes_on_the_results": {"notes": ["Divalent Cu's line probably comes out about 2 eV too low, so even the shift's sign may be wrong.", "The spins were started in the crystal's antiferromagnetic order. The reference, copper, is calculated with no moments allowed, so any shift includes what the moments themselves do. The calculated moment on Cu, if it is real, would split the line into a multiplet. That is left out, since the level is averaged over both spins, so a spectrum's tallest peak may lie elsewhere. The hole changes its atom's valence moment from 0.7 to 0.0 μB. A real line then has satellites, and this is the energy of its best screened part.", "In r²SCAN, whose gaps are usually too narrow, the hole pulls an empty level down to the valence band, and electrons fall into it. That makes the energy less sure than usual. With the core electron taken out, the supercell's charge then spreads through that band, and a point charge's correction for its periodic images doesn't apply. So the energy is a neutral supercell's, in which the core electron stays, and which has no such correction. That stands for photoemission with the lowered level filled, since taking an electron from the valence band's top, far from the hole, costs nothing on this scale. If a real hole pulls such a level down too, its line has satellites, and this is the energy of its best screened part.", "The level's depth is from the crystal's own cell, and the screening part from two runs of the supercell with the same settings, with the hole and without. There the hole's atom is a species of its own, and the others may have softer PAW files. The neutral supercell was run beside a charged one, and is taken since its energy is lower than that one's with the correction. Its valence band's top is placed by a further run of the crystal's own cell, with the other atoms' PAW files.", "The remaining notes are on the crystal's structure and ground state.", "Without a U, the gap in r²SCAN of a compound with moments on an open d shell can be several times too narrow."]}, "run_times": {"this_property": ["Our DFT code, PBEsol+U DFPT permittivity and Born charges with their ground state (48 atoms, 36 k-points, 144-point k-mesh for the field's response in a reduced basis, spin-polarised): 14 min on 32 vCPUs (AMD EPYC).", "pydefect, image-charge correction: 2 s on 4 vCPUs (AMD EPYC).", "Its runs, timed or not, include those on its reference."]}}